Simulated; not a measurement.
{"formula": "PdIr2O6", "space_group": "P321", "property": "Mössbauer parameters", "of": {"nucleus": "193Ir"}, "method": {"name": "r²SCAN", "program": "dft", "known_error": "These runs use the DFT code's usual PAW data, as the ground state did."}, "notes": ["The hyperfine field rests on the calculated magnetic order, leaves out its orbital and dipolar parts, which can be as large, and isn't given as a value. It has hardly been tested at this nucleus, and may be several times off.", "Spin–orbit coupling is left out, which can move the gradients at and beside Ir. In our tests it moved some heavy elements' by next to nothing, and Bi's in Bi₂Se₃ by over half.", "The gradients are those of the magnetic state, whose order, uneven filling of the orbitals or slight distortion can give a site a gradient or an asymmetry that the structure's symmetry forbids.", "The gradient at Ir depends on how its open d shell is filled, which spin–orbit coupling, left out here, can change. In our tests on four salts of Fe with nearly degenerate d orbitals, the splittings were mostly 1.6 to 3 times too large.", "Where the asymmetry is near 1, the signs and Vzz's axis say little.", "A range runs over a site's atoms, which the magnetic state makes differ.", "The remaining notes are on the crystal's structure and ground state.", "The magnetic orders were compared without spin–orbit coupling, which is strong on Ir, and can change which is lowest.", "r²SCAN can choose the wrong magnetic order, or give one to a crystal that really has none."], "caution": "The crystal's structure or ground state is in some doubt; see the notes after the results.", "values": {"sites": {"Ir1": {"isomer_shift_mm_per_s": {"from": -1.08, "to": -1.04}, "quadrupole_splitting_mm_per_s": {"from": 2.9, "to": 3.06}, "Vzz_1e21_V_per_m2": {"from": 17.7, "to": 18.6}, "asymmetry": {"from": 0.62, "to": 0.64}, "contact_hyperfine_field_T": null}, "Ir2": {"isomer_shift_mm_per_s": -0.95, "quadrupole_splitting_mm_per_s": {"from": 2.65, "to": 2.88}, "Vzz_1e21_V_per_m2": {"from": 15.5, "to": 16.6}, "asymmetry": {"from": 0.83, "to": 0.91}, "Vzz_axis": "along c", "contact_hyperfine_field_T": null}}, "mean_isomer_shift_mm_per_s": -1.0}, "structure": {"cell": {"a": 8.733, "c": 4.283}, "sites": [["Pd", "1a", 0, 0, 0], ["Pd", "2d", "1/3", "2/3", 0.4941], ["Ir", "3e", 0.3505, 0, 0], ["Ir", "3f", 0.6845, 0, 0.5], ["O", "6g", 0.1027, 0.2242, 0.2403], ["O", "6g", 0.1099, 0.5761, 0.2458], ["O", "6g", 0.2121, 0.4415, 0.7381]], "relaxed_in": "r²SCAN", "starting_structure": "a calculated one from the Alexandria database"}, "ground_state": {"method": "r²SCAN", "program": "dft", "energy_above_hull_meV_per_atom": 65, "magnetic_order": "ferrimagnetic"}, "notes_on_the_results": {"notes": ["The parameters are for atoms at rest. Velocities are for the γ ray of 73 keV. The splitting has the sign of eQVzz, for the ground level's tabulated quadrupole moment Q of +751 mb (Stone, IAEA, INDC(NDS)-0833, 2021). A site's number counts its element's sites in the structure's order.", "At Ir1 the calculation gives a contact hyperfine field of size 17.1 to 20.5 T.", "At Ir2 the calculation gives a contact hyperfine field of size 22.3 to 26.6 T.", "By Löwdin's projections in the DFT code, Ir1's d orbitals hold 6.96 electrons, and dxy + dx²−y² − (dxz + dyz)/2 − dz² is +0.07, with z along the axis of Vzz; Ir2's d orbitals hold 6.97 electrons, and dxy + dx²−y² − (dxz + dyz)/2 − dz² is +0.12, with z along the axis of Vzz. These counts move charge from anions to cations, so they compare only between sites with like neighbours, and to about 0.03 electron. A positive imbalance makes Vzz more positive, but uneven p orbitals, which aren't counted, often outweigh it.", "The isomer shift is against Ir metal, from the density at the nucleus by a straight line that is fitted to the measured shifts of 7 sites. So few sites make the known error itself unsure, and five of them are complex ions, which we calculated in salts of our own choice.", "The remaining notes are on the crystal's structure and ground state.", "Without a U, the gap in r²SCAN of a compound with moments on an open d shell can be several times too narrow.", "We don't give the band gap with spin–orbit coupling, which is in doubt."]}, "run_times": {"this_property": ["r²SCAN single point with electric field gradients (27 atoms, 360 k-points, spin-polarised): 4.3 min on 16 vCPUs (Intel Xeon).", "r²SCAN single point (27 atoms, 360 k-points, spin-polarised): 5.7 min on 16 vCPUs (Intel Xeon).", "Together these used 2.7 vCPU-hours."]}}